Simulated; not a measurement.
{"formula": "C12H16Br2CuN2O3", "space_group": "P-1", "property": "Bader charges", "method": {"name": "r²SCAN+rVV10, with Bader's analysis of the density", "program": "our DFT code", "known_error": "In our tests on over 100 crystals, our DFT code's and VASP's mean charges of an element differed by 0.01 e in the median, and by about 0.3 e at most, in perchlorates, where our DFT code's match a calculation with all the electrons."}, "notes": ["Sites are numbered by element in the order of the structure's list, and are given only where an element's atoms differ by 0.05 e or more.", "A Bader charge is not an oxidation state: in a salt it's usually smaller, and in an alloy it also counts how the atoms share the space.", "Our own script averages the atoms' charges, and gives any maximum of the density on a bond between two like atoms of a non-metal or metalloid to those atoms.", "The remaining notes are on the crystal's structure and ground state.", "r²SCAN binds monovalent Cu in oxides too weakly against divalent Cu and the metal, by about 0.1 eV for each Cu atom in our test against measurement. So it makes Cu₂O unstable against CuO and Cu, though the real one is stable. r²SCAN binds monovalent Cu in halides too weakly against divalent Cu and the metal, by 0.3 to 0.5 eV for each Cu atom in our tests against measurement. So it makes the real CuCl, CuBr and CuI unstable, and halides with less Cu too stable.", "Without a U, the gap in r²SCAN+rVV10 of a compound with moments on an open d shell can be several times too narrow.", "r²SCAN+rVV10 can choose the wrong magnetic order, or give one to a crystal that really has none."], "structure": {"cell": {"a": 7.877, "b": 9.68, "c": 11.141, "alpha": 74.25, "beta": 71.51, "gamma": 76.37}, "sites": [["N", "2i", 0.0121, 0.4883, 0.257], ["N", "2i", 0.2024, 0.1932, 0.0453], ["H", "2i", 0.0465, 0.8426, 0.6284], ["H", "2i", 0.0989, 0.9303, 0.295], ["H", "2i", 0.0921, 0.958, 0.7536], ["H", "2i", 0.0988, 0.2402, 0.5215], ["H", "2i", 0.1831, 0.8403, 0.088], ["H", "2i", 0.2211, 0.6819, 0.3582], ["H", "2i", 0.2596, 0.5244, 0.6874], ["H", "2i", 0.3315, 0.3278, 0.8816], ["H", "2i", 0.3449, 0.3464, 0.5433], ["H", "2i", 0.3691, 0.2789, 0.2267], ["H", "2i", 0.37, 0.8839, 0.859], ["H", "2i", 0.3789, 0.574, 0.1067], ["H", "2i", 0.3563, 0.0791, 0.386], ["H", "2i", 0.4298, 0.472, 0.2527], ["H", "2i", 0.4516, 0.1325, 0.7527], ["H", "2i", 0.5012, 0.1628, 0.3907], ["Cu", "2i", 0.0929, 0.3501, 0.1412], ["C", "2i", 0.0502, 0.0379, 0.2426], ["C", "2i", 0.0672, 0.3163, 0.5843], ["C", "2i", 0.1103, 0.6414, 0.3479], ["C", "2i", 0.1459, 0.543, 0.2693], ["C", "2i", 0.1618, 0.0599, 0.1044], ["C", "2i", 0.1593, 0.4734, 0.6754], ["C", "2i", 0.2045, 0.3757, 0.5954], ["C", "2i", 0.2201, 0.9466, 0.0389], ["C", "2i", 0.3045, 0.2174, 0.9222], ["C", "2i", 0.3241, 0.9712, 0.9113], ["C", "2i", 0.3348, 0.4915, 0.1941], ["C", "2i", 0.3688, 0.1091, 0.8519], ["O", "2i", 0.0645, 0.1471, 0.2997], ["O", "2i", 0.3424, 0.3619, 0.1542], ["O", "2i", 0.4028, 0.1711, 0.3519], ["Br", "2i", 0.1911, 0.6207, 0.912], ["Br", "2i", 0.3117, 0.8374, 0.4898]], "relaxed_in": "r²SCAN+rVV10", "starting_structure": "a measured one from the Crystallography Open Database"}, "values": {"mean_charges_e": {"N": -1.33, "H": 0.22, "Cu": 1.09, "C": 0.24, "O": -1.2, "Br": -0.65}, "charges_of_unlike_sites_e": {"H1": 0.6, "H2": 0.06, "H3": 0.06, "H4": 0.1, "H5": 0.08, "H6": 0.1, "H7": 0.11, "H8": 0.1, "H9": 0.1, "H10": 0.66, "H11": 0.11, "H12": 0.08, "H13": 0.61, "H14": 0.06, "H15": 0.11, "H16": 0.6, "C1": 0.52, "C2": -0.03, "C3": -0.03, "C4": 0.51, "C5": 0.53, "C6": 0.51, "C7": -0.01, "C8": -0.02, "C9": 0.51, "C10": -0.03, "C11": 0.5, "C12": -0.02, "O1": -1.18, "O2": -1.17, "O3": -1.24, "Br1": -0.59, "Br2": -0.72}, "mean_basin_volumes_Å3": {"N": 12.8, "H": 5.4, "Cu": 10.5, "C": 10.3, "O": 16.1, "Br": 39.0}}, "ground_state": {"method": "r²SCAN+rVV10", "program": "our DFT code", "energy_above_hull_meV_per_atom": 206, "magnetic_order": "antiferromagnetic"}, "notes_on_the_results": {"notes": ["The basins leave out 3% of the cell, where the density is under 0.001 electrons per bohr³."]}, "run_times": {"this_property": ["Our DFT code, r²SCAN+rVV10 single point with Bader charges (144 atoms, 32 k-points, spin-polarised): 10 min on 16 vCPUs (Intel Xeon)."]}}